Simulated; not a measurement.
{"formula": "AgPdSn2F11", "space_group": "C2/m", "property": "dielectric response", "method": {"name": "r²SCAN finite displacements for the vibrations and the Born charges, by forces and Berry phases, and HSE06 perturbation theory for the electronic permittivity, at 0 K, in its magnetic order", "program": "dft", "known_error": "In our tests of this method on magnetic insulators in which HSE06 gave a value, most of them with a U, the electronic permittivity was typically 5% from the measured one (12 crystals, whose mean errors reached 10%), and the static one typically 7% (15, many measured at room temperature, whose mean errors reached 21%), but no tested crystal had a moment on a 4d or 5d metal."}, "notes": ["Perturbation theory here doesn't take r²SCAN with spin, so the electronic permittivity is HSE06's, on the same structure.", "The indices and the reflectance, at normal incidence, hold well below the gap and above the vibrations, and the polarisability is by Clausius and Mossotti's relation. A single permittivity is a mean over directions, and the single index and the reflectance follow from the mean electronic permittivity. The principal indices are listed lowest first, and the birefringence is their spread.", "Tensors have x along a and y in the plane of a and b, and a Born tensor is that of the atom at its site's listed position, with a row for each direction of the field. An element's sites are numbered in the structure's order.", "The listed frequencies are harmonic, at Γ and transverse, with each degenerate set given once, and a negative one is imaginary. Stability away from Γ wasn't calculated.", "The values leave out spin–orbit coupling.", "The remaining notes are on the crystal's structure and ground state.", "r²SCAN can choose the wrong magnetic order, or give one to a crystal that really has none."], "caution": "Some of these results are doubtful; see the notes after them.", "structure": {"cell": {"a": 9.207, "b": 6.917, "c": 7.738, "beta": 114.21}, "sites": [["Ag", "2a", 0, 0, 0], ["Pd", "2c", 0, 0, 0.5], ["Sn", "4i", 0.491, 0, 0.7629], ["F", "2d", 0, 0.5, 0.5], ["F", "4g", 0, 0.336, 0], ["F", "4i", 0.2587, 0, 0.666], ["F", "4i", 0.2802, 0, 0.1246], ["F", "8j", 0.0234, 0.215, 0.3084]], "relaxed_in": "r²SCAN", "starting_structure": "a calculated one from the Open Quantum Materials Database"}, "values": {"static_permittivity": null, "electronic_permittivity": 2.4, "ionic_permittivity": null, "refractive_index": 1.55, "principal_refractive_indices": [1.537, 1.551, 1.558], "birefringence": 0.021, "reflectance_below_the_gap": 0.046, "electronic_polarisability_Å3_per_formula_unit": 17.1, "static_permittivity_tensor": null, "electronic_permittivity_tensor": [[2.42, 0, 0.03], [0, 2.41, 0], [0.03, 0, 2.37]], "born_charges_e": [{"site": "Ag", "mean": 1.34, "tensor": [[1.22, 0, 0.01], [0, 1.56, 0], [0.01, 0, 1.24]]}, {"site": "Pd", "mean": 2.44, "tensor": [[2.39, 0, 0.14], [0, 2.5, 0], [-0.09, 0, 2.43]]}, {"site": "Sn", "mean": 4.2, "tensor": [[3.8, 0, -0.37], [0, 4.38, 0], [-0.27, 0, 4.41]]}, {"site": "F1", "mean": -1.12, "tensor": [[-0.81, 0, 0.39], [0, -0.76, 0], [0.61, 0, -1.8]]}, {"site": "F2", "mean": -1.2, "tensor": [[-0.81, 0, 0.49], [0, -1.26, 0], [0.33, 0, -1.53]]}, {"site": "F3", "mean": -1.11, "tensor": [[-1.83, 0, -0.58], [0, -0.63, 0], [-0.56, 0, -0.88]]}, {"site": "F4", "mean": -0.91, "tensor": [[-1.22, 0, -0.22], [0, -0.7, 0], [-0.23, 0, -0.81]]}, {"site": "F5", "mean": -1.15, "tensor": [[-0.67, -0.2, 0.21], [-0.21, -1.72, 0.43], [0.24, 0.49, -1.06]]}], "infrared_active_frequencies_cm-1": [23, 40, 73, 110, 114, 119, 125, 141, 157, 161, 182, 205, 220, 246, 253, 270, 330, 366, 383, 466, 475, 504, 584, 612], "permittivity_that_each_adds": null, "other_optical_frequencies_cm-1": [-38, 71, 81, 116, 153, 159, 180, 203, 211, 237, 256, 308, 362, 456, 494, 538, 578, 614], "highest_polar_longitudinal_frequency_cm-1": 664}, "ground_state": {"method": "r²SCAN", "program": "dft", "energy_above_hull_meV_per_atom": 23, "magnetic_order": "antiferromagnetic"}, "notes_on_the_results": {"notes": ["The static permittivity is too unsure to count as a result. A vibration at Γ is imaginary, at 38i cm⁻¹, so in r²SCAN the crystal would distort, unless zero-point motion or heat holds it. The ions' response holds only at a minimum. Moving the atoms along the vibration at 38i cm⁻¹ would lower the space group to P-1. As calculated, the static permittivity would be 6.55 along b, and from 4.47 to 13.4 in the plane of a and c, with a mean of 8.13.", "The lowest optical vibration's kinetic energy is 100% F, and the highest one's 82% F and 18% Sn.", "By site, the lowest vibration's kinetic energy is 28% F2, 28% F4, 23% F5 and 20% F3.", "Where the gap without exact exchange is narrow or closed, as it is here, HSE06's electronic permittivity can be far off.", "The structure's symmetry forbids piezoelectricity.", "For comparison, the crystal was relaxed again and calculated wholly in PBEsol, with a U of 3.5 eV on Pd. Its volume there is 0.2% larger. Its gap on the k-mesh is then 0.70 eV. That gives a mean electronic permittivity of 3.28 and no firm static one, with the lowest vibration at 32i cm⁻¹. That relaxation, and any run in PBEsol with phonons or Berry phases, count in this record's times, but not in its values.", "The remaining notes are on the crystal's structure and ground state.", "Without a U, the gap in r²SCAN of a compound with moments on an open d shell can be several times too narrow."]}, "run_times": {"this_property": ["r²SCAN finite-difference Γ-point phonons with their ground state, 2 runs (30 atoms, spin-polarised): 17 min (50 k-points) and 82 min (240 k-points) on 16 vCPUs (AMD EPYC).", "r²SCAN single point with Berry-phase polarisation, 28 runs (30 atoms, 144 k-points, spin-polarised): 58 s to 2.6 min each on 16 vCPUs, summing to 45 min.", "HSE06 single point (30 atoms, 24 k-points, spin-polarised): 1.9 min on 16 vCPUs (AMD EPYC).", "HSE06 DFPT permittivity and Born charges with their ground state (30 atoms, 24 k-points, further k-points of its own for the field's response, spin-polarised): 17 min on 32 vCPUs (AMD EPYC).", "PBEsol+U single point (30 atoms, 30 k-points, spin-polarised): 32 s on 4 vCPUs (AMD EPYC).", "PBEsol+U single point, 2 runs (30 atoms, spin-polarised): 26 s (96 k-points) and 33 s (120 k-points) on 16 vCPUs (AMD EPYC).", "PBEsol+U relaxation (30 atoms, 50 k-points, spin-polarised, 7 steps): 35 s on 16 vCPUs (AMD EPYC).", "PBEsol+U single point with band energies, 3 runs (30 atoms, 96 k-points, spin-polarised): from 23 s (bands at 15 k-points) to 2.0 min (bands at 105 k-points) on 16 vCPUs (AMD EPYC), summing to 3.1 min.", "PBEsol+U DFPT Γ-point phonons, permittivity and Born charges with their ground state (30 atoms, 50 k-points, further k-points of its own for the field's response, spin-polarised): 7.8 min on 16 vCPUs (AMD EPYC).", "Together these used 51 vCPU-hours."]}}